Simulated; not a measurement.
{"material": "amorphous SiO₂/largely crystalline HfO₂ with an oxide layer of 75% Pr and 25% Zr", "family": "dipole layers between amorphous silica and largely crystalline hafnia", "design": {"dopant": "Zr", "codopant": "Pr", "share": 75}, "added_cations_1e14_per_cm2": {"Pr": 5.44, "Zr": 1.81}, "method": "Learned potentials made this structure. NEP89 quenched the two films, and PET-MAD relaxed them, and then, with every mass set to 25 u, melted the middle of the stack at 5000 K, held it at 3200 K for 4.5 ps, cooled it to 1400 K in 9 ps and then to 100 K, and relaxed it. r²SCAN in our DFT code at 500 eV (PAW, Γ point, dipole correction) then relaxed it for up to 12 steps, towards 0.12 eV/Å. Atoms tagged 0 stayed where the potentials put them, and those tagged 2 moved as one body. The undoped stacks' and crystalline oxides' values were calculated beforehand in our DFT code, with the same PAW files. A threshold shift is the vacuum step of a blank, which is the same stack with a layer of HfO₂, less this stack's. The learned potential is poor for open 4f shells, so it melted La in place of Pr, and only the DFT relaxation tells the two apart. There Pr is trivalent, with its 4f electrons held in the core, so their levels are left out of the gap.", "check_against_measurements": "This method missed its check: for six elements, differences between mean shifts were 0.32 V off, where 0.25 was allowed and predicting no change gives 0.44. That supports a large change's direction, and not its size. The other quantities are unchecked. No measured shift was compared for Pr. No measured shift was compared for Zr.", "limits": "There is no silicon channel, gate metal or fixed charge, and the layer was put at the interface by hand. The potentials have no explicit long-range electrostatics. PET-MAD's energies favour large dipoles more than r²SCAN's do, so it probably exaggerates differences between layers. The slab's free faces can set its gap. The melt's height is fixed by an assumed volume for each oxide, which the added thickness mostly repeats.", "note": "This is one small glass. Its step scatters from glass to glass by 0.6 to 1.2 V, depending on the layer, so only the mean of many is a prediction. A state's shares are as our DFT code divides it among the atoms, and another division would give other shares.", "caution": "Some of these results are doubtful; see the notes after them.", "zero_of_the_shifts": "The blank only adds HfO₂ to HfO₂, which should shift nothing, yet its vacuum step lies 0.26 ± 0.05 V from that of the stack with no layer, for an unknown cause. So the zero of these shifts is unsure by about that much, and those from the blank were mostly more negative than the measured ones.", "threshold_shift_of_all_cells_V": {"mean": -0.411, "standard_error": 0.062, "cells": 128, "mean_from_the_stack_with_no_layer": -0.146}, "r2SCAN": {"vacuum_step_hafnia_less_silica_eV": -1.65, "slab_gap_eV": 3.78, "highest_filled_state_shares": {"O": 0.96, "Si": 0.01, "Hf": 0.01, "Pr": 0.02, "Zr": 0.01}, "lowest_empty_state_shares": {"O": 0.39, "Si": 0.0, "Hf": 0.61, "Pr": 0.0, "Zr": 0.0}, "threshold_shift_V": -0.03, "largest_force_left_eV_per_angstrom": 0.112, "dopants": {"Pr": {"effective_coordination_number": 5.05, "oxygen_bond_angstrom": 2.391, "share_of_its_oxygens_on_Si": 0.65, "share_of_its_oxygens_on_Hf": 0.42}, "Zr": {"effective_coordination_number": 6.26, "oxygen_bond_angstrom": 2.125, "share_of_its_oxygens_on_Si": 0.38, "share_of_its_oxygens_on_Hf": 0.54}}, "Si_O_Si_bridges": 38, "oxygens_on_one_Si": 20, "O_O_bonds": 0}, "structure_from_the_learned_potentials": {"cell_angstrom": [10.5, 10.5, 29.0], "elements": "O O Si O O Si O Si Si O O O Si O O O O O O O O O O Si O O O O O Si Si O Si Si O O O O Si O O O O Si Si O Si Si Si O O Si Si O Si O O O Si O O O Si O Si O O Si O O O Si O O Hf O O O Hf O Hf O O O O O O Hf O O Hf O O O O O Hf O Hf O Hf O Hf O Hf Hf O Hf Hf Hf O Hf O O Hf O O Hf O Hf O Hf O O O O O O O O Hf Hf O Hf O O O O Hf O Hf O O O O Pr Zr O O O O Pr Pr O Pr Pr O O O O O Pr Zr O O", "tags": "101110010000011110111100011001100101111000100010100000101101001000011010121221211211122112111121122211222212222121212122112212211112111222211212111111111111111111111", "positions_angstrom": [[6.978, 7.712, 11.441], [4.267, 9.809, 8.654], [2.302, 2.739, 10.38], [0.61, 9.108, 12.447], [2.207, 9.207, 10.227], [1.011, 0.326, 6.607], [6.202, 9.382, 6.733], [6.296, 7.063, 12.784], [4.406, 6.244, 7.075], [1.91, 1.123, 5.505], [3.037, 5.492, 7.466], [6.726, 3.792, 5.046], [10.164, 8.204, 6.494], [0.783, 5.938, 10.066], [3.069, 8.245, 12.553], [5.673, 1.593, 12.717], [7.973, 2.308, 11.641], [7.624, 4.59, 7.464], [4.035, 10.231, 14.34], [7.568, 6.78, 13.793], [3.24, 3.106, 11.659], [2.671, 1.308, 9.743], [8.337, 10.475, 7.724], [10.288, 6.881, 9.035], [7.386, 8.302, 8.772], [2.448, 3.936, 9.266], [8.535, 9.643, 10.909], [5.408, 3.419, 7.327], [9.9, 5.67, 8.029], [7.236, 1.751, 13.022], [3.886, 8.647, 13.957], [10.489, 1.35, 7.312], [3.357, 1.663, 6.032], [0.142, 4.64, 10.963], [8.288, 2.269, 6.392], [9.084, 4.382, 10.574], [0.74, 3.078, 10.763], [4.35, 0.91, 17.138], [7.976, 8.305, 10.279], [9.252, 4.658, 5.542], [2.946, 2.609, 7.313], [0.332, 9.541, 5.881], [5.448, 8.239, 13.59], [2.288, 4.052, 7.641], [7.985, 3.82, 6.074], [8.599, 2.178, 9.028], [8.086, 3.126, 10.256], [4.647, 9.438, 7.113], [2.782, 10.296, 9.171], [0.233, 6.815, 5.859], [1.908, 10.267, 7.831], [6.268, 4.406, 8.317], [8.918, 1.454, 7.63], [4.84, 5.424, 5.71], [4.161, 0.837, 18.73], [10.433, 8.205, 8.108], [0.21, 4.515, 20.262], [6.648, 3.792, 9.76], [7.622, 9.087, 7.387], [9.194, 7.222, 10.171], [4.16, 0.255, 6.26], [5.475, 5.844, 8.284], [2.051, 9.385, 11.856], [4.175, 7.852, 6.866], [10.364, 5.351, 6.497], [8.543, 8.26, 6.334], [1.026, 4.237, 6.64], [4.45, 4.256, 15.312], [2.671, 0.323, 12.159], [4.233, 2.712, 5.116], [8.571, 4.471, 16.241], [5.255, 3.833, 5.731], [8.071, 4.425, 19.895], [6.6, 0.937, 23.894], [6.932, 2.715, 19.694], [6.603, 4.436, 23.904], [1.349, 0.935, 23.895], [2.936, 6.428, 18.155], [2.644, 9.677, 23.526], [8.122, 6.192, 18.089], [6.93, 6.178, 19.826], [9.37, 2.684, 22.135], [8.358, 2.727, 18.057], [0.154, 9.646, 18.184], [5.948, 4.834, 15.66], [9.041, 7.936, 23.947], [6.648, 6.183, 21.942], [4.295, 4.547, 18.605], [5.525, 4.368, 20.31], [6.645, 9.686, 21.937], [1.538, 6.232, 19.784], [5.494, 9.432, 18.308], [2.67, 7.921, 20.152], [5.494, 7.926, 20.369], [6.649, 2.693, 21.94], [7.898, 0.364, 13.545], [1.492, 2.846, 19.879], [1.397, 6.181, 21.942], [2.647, 2.68, 23.528], [6.601, 7.938, 23.896], [6.935, 9.66, 19.697], [0.512, 3.016, 18.183], [7.896, 9.683, 23.521], [4.117, 9.679, 22.135], [10.483, 0.934, 22.421], [7.897, 2.682, 23.525], [5.86, 3.243, 18.013], [7.897, 6.183, 23.527], [2.645, 6.178, 23.53], [10.482, 7.933, 22.421], [3.79, 7.93, 23.952], [9.131, 0.82, 17.605], [3.795, 4.429, 23.954], [4.663, 2.697, 14.954], [5.231, 7.931, 22.424], [0.152, 7.891, 20.196], [4.119, 6.181, 22.142], [7.633, 6.448, 15.841], [1.348, 7.93, 23.897], [10.486, 4.434, 22.425], [0.279, 6.195, 18.142], [9.378, 7.942, 18.206], [9.041, 0.931, 23.946], [9.368, 9.685, 22.129], [9.302, 7.556, 16.17], [3.789, 0.925, 23.948], [1.399, 2.69, 21.941], [3.135, 10.062, 19.021], [0.615, 0.975, 20.264], [7.956, 0.906, 19.724], [4.203, 7.965, 18.85], [5.236, 4.433, 22.429], [5.328, 0.995, 19.956], [1.323, 9.601, 19.83], [8.103, 9.535, 17.89], [4.122, 2.683, 22.141], [1.395, 9.681, 21.938], [9.045, 4.432, 23.948], [5.231, 0.931, 22.422], [6.338, 7.754, 16.279], [7.106, 3.097, 16.203], [1.352, 4.433, 23.903], [7.488, 1.107, 16.407], [9.369, 6.183, 22.138], [7.652, 2.845, 14.202], [1.826, 6.153, 16.026], [9.465, 4.476, 18.303], [2.746, 4.542, 19.911], [10.313, 1.313, 16.122], [5.395, 6.24, 18.506], [5.314, 5.896, 12.324], [3.161, 5.529, 12.111], [5.956, 9.941, 15.974], [0.843, 4.202, 15.674], [10.294, 3.139, 14.122], [8.998, 9.018, 13.034], [1.97, 2.131, 14.192], [3.536, 4.258, 16.713], [3.213, 7.864, 15.182], [3.475, 5.079, 14.314], [0.561, 4.952, 12.496], [2.094, 2.079, 16.425], [3.724, 1.587, 13.261], [8.015, 7.944, 19.886], [3.205, 2.2, 18.972]]}, "structure_after_r2SCAN": {"cell_angstrom": [10.5, 10.5, 29.0], "elements": "O O Si O O Si O Si Si O O O Si O O O O O O O O O O Si O O O O O Si Si O Si Si O O O O Si O O O O Si Si O Si Si Si O O Si Si O Si O O O Si O O O Si O Si O O Si O O O Si O O Hf O O O Hf O Hf O O O O O O Hf O O Hf O O O O O Hf O Hf O Hf O Hf O Hf Hf O Hf Hf Hf O Hf O O Hf O O Hf O Hf O Hf O O O O O O O O Hf Hf O Hf O O O O Hf O Hf O O O O Pr Zr O O O O Pr Pr O Pr Pr O O O O O Pr Zr O O", "tags": "101110010000011110111100011001100101111000100010100000101101001000011010121221211211122112111121122211222212222121212122112212211112111222211212111111111111111111111", "positions_angstrom": [[6.974, 7.96, 11.39], [4.267, 9.809, 8.654], [2.272, 2.762, 10.34], [0.513, 9.135, 12.496], [2.174, 9.272, 10.268], [1.011, 0.326, 6.607], [6.202, 9.382, 6.733], [6.253, 7.226, 12.656], [4.406, 6.244, 7.075], [1.91, 1.123, 5.505], [3.037, 5.492, 7.466], [6.726, 3.792, 5.046], [10.164, 8.204, 6.494], [0.811, 5.957, 10.025], [2.978, 8.406, 12.62], [5.563, 1.885, 12.617], [7.985, 2.314, 11.624], [7.624, 4.59, 7.464], [4.098, 10.474, 14.155], [7.572, 7.024, 13.64], [3.189, 3.249, 11.587], [2.713, 1.345, 9.716], [8.337, 10.475, 7.724], [10.288, 6.881, 9.035], [7.386, 8.302, 8.772], [2.439, 3.969, 9.251], [8.643, 9.741, 10.8], [5.408, 3.419, 7.327], [9.9, 5.67, 8.029], [7.113, 1.938, 12.982], [3.901, 8.861, 13.931], [10.489, 1.35, 7.312], [3.357, 1.663, 6.032], [0.14, 4.642, 10.891], [8.288, 2.269, 6.392], [9.073, 4.406, 10.536], [0.698, 3.074, 10.673], [4.326, 1.445, 16.862], [8.04, 8.394, 10.236], [9.252, 4.658, 5.542], [2.946, 2.609, 7.313], [0.332, 9.541, 5.881], [5.392, 8.361, 13.473], [2.288, 4.052, 7.641], [7.985, 3.82, 6.074], [8.599, 2.178, 9.028], [8.084, 3.134, 10.238], [4.647, 9.438, 7.113], [2.781, 10.314, 9.177], [0.233, 6.815, 5.859], [1.908, 10.267, 7.831], [6.268, 4.406, 8.317], [8.918, 1.454, 7.63], [4.84, 5.424, 5.71], [4.131, 1.344, 18.45], [10.433, 8.205, 8.108], [0.156, 5.023, 20.007], [6.642, 3.786, 9.755], [7.622, 9.087, 7.387], [9.2, 7.24, 10.171], [4.16, 0.255, 6.26], [5.475, 5.844, 8.284], [1.932, 9.506, 11.894], [4.175, 7.852, 6.866], [10.364, 5.351, 6.497], [8.543, 8.26, 6.334], [1.026, 4.237, 6.64], [4.346, 4.737, 15.074], [2.452, 0.49, 12.154], [4.233, 2.712, 5.116], [8.543, 4.902, 16.016], [5.255, 3.833, 5.731], [8.018, 4.95, 19.693], [6.532, 1.462, 23.637], [6.882, 3.229, 19.476], [6.535, 4.962, 23.647], [1.281, 1.46, 23.638], [2.886, 6.896, 17.937], [2.576, 10.202, 23.269], [8.097, 6.672, 17.864], [6.877, 6.691, 19.579], [9.302, 3.21, 21.878], [8.315, 3.246, 17.895], [0.119, 10.147, 17.942], [5.87, 5.252, 15.409], [8.973, 8.462, 23.69], [6.58, 6.708, 21.686], [4.237, 5.068, 18.384], [5.466, 4.895, 20.075], [6.577, 10.212, 21.68], [1.499, 6.748, 19.536], [5.438, 9.971, 18.046], [2.632, 8.446, 19.873], [5.423, 8.461, 20.096], [6.581, 3.218, 21.684], [7.59, 0.512, 13.634], [1.46, 3.345, 19.64], [1.329, 6.706, 21.686], [2.579, 3.206, 23.272], [6.533, 8.463, 23.639], [6.872, 10.163, 19.442], [0.438, 3.448, 17.982], [7.828, 10.208, 23.264], [4.049, 10.204, 21.878], [10.415, 1.46, 22.164], [7.829, 3.208, 23.268], [5.809, 3.763, 17.806], [7.829, 6.709, 23.271], [2.577, 6.704, 23.273], [10.414, 8.459, 22.165], [3.722, 8.456, 23.696], [9.098, 1.336, 17.448], [3.727, 4.954, 23.698], [4.408, 3.178, 14.683], [5.163, 8.456, 22.168], [0.105, 8.408, 19.939], [4.051, 6.706, 21.885], [7.614, 6.879, 15.69], [1.28, 8.456, 23.641], [10.418, 4.959, 22.168], [0.245, 6.694, 17.898], [9.339, 8.454, 17.973], [8.973, 1.456, 23.689], [9.3, 10.21, 21.872], [9.296, 8.01, 15.919], [3.721, 1.451, 23.691], [1.331, 3.216, 21.684], [3.081, 10.59, 18.743], [0.554, 1.48, 20.023], [7.894, 1.408, 19.534], [4.154, 8.479, 18.544], [5.168, 4.958, 22.172], [5.266, 1.511, 19.701], [1.291, 10.117, 19.574], [8.077, 10.03, 17.684], [4.053, 3.208, 21.884], [1.327, 10.207, 21.682], [8.976, 4.957, 23.692], [5.162, 1.456, 22.166], [6.39, 8.245, 16.083], [7.049, 3.57, 16.04], [1.284, 4.959, 23.646], [7.4, 1.61, 16.346], [9.301, 6.709, 21.882], [7.57, 3.099, 14.075], [1.749, 6.627, 15.852], [9.436, 4.96, 18.111], [2.69, 5.046, 19.69], [10.213, 1.818, 15.932], [5.355, 6.748, 18.253], [5.32, 6.049, 12.142], [3.12, 5.689, 11.89], [5.967, 10.434, 15.718], [0.836, 4.604, 15.531], [10.177, 3.436, 14.069], [8.839, 9.205, 12.994], [1.831, 2.365, 14.041], [3.476, 4.764, 16.502], [3.31, 8.291, 15.303], [3.366, 5.629, 14.134], [0.575, 5.0, 12.395], [2.074, 2.646, 16.253], [3.592, 1.804, 13.167], [7.965, 8.443, 19.647], [3.16, 2.705, 18.718]]}, "notes_on_the_results": {"known_limit": "Where our DFT code holds a lanthanide's 4f shell in the core, it uses pslibrary's PAW files with an added f projector. That projector was set by agreement with VASP, so a repeat in VASP isn't wholly independent. "}, "run_times": ["melt and quench of 2 cells with the learned potential PET-MAD, 64 runs (165 atoms): 2,134 to 5,197 s each on 4 vCPUs (AMD EPYC, Intel Xeon).", "r²SCAN relaxation in our DFT code, 128 runs (165 atoms): 143 to 984 s each on 16 vCPUs (AMD EPYC, Intel Xeon).", "HSE06 single point in our DFT code, 4 runs (165 atoms): 661 to 1,002 s each on 16 vCPUs (AMD EPYC, Intel Xeon)."]}